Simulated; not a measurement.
{"formula": "CuIrS2", "space_group": "P2_1/m", "property": "refractive index and optical absorption", "method": {"name": "r²SCAN by independent particles, moved to HSE06's gap, without excitons, local fields, phonons or spin–orbit coupling", "program": "dft", "known_error": "In our tests on 54 crystals with direct gaps over 1.2 eV, it missed the refractive index measured below the gap by 3% on average, while Abbe numbers were about a quarter too high, and absorption near the edge was often only half the measured."}, "notes": ["The onsets share the error of HSE06's gap. In our tests on nine compounds of Pd, Pt or Ir without moments, none an oxide, fluoride or chloride, HSE06 missed the measured gap by 0.3 eV on average, either way.", "Coordinates of k are in the reciprocal axes of the conventional cell.", "The remaining notes are on the crystal's structure and ground state.", "r²SCAN puts Cu's and Ag's filled d levels too high, so such a compound's gap is typically 0.6 to 1.1 eV too narrow, and can close."], "structure": {"cell": {"a": 6.198, "b": 3.582, "c": 6.909, "beta": 107.37}, "sites": [["Cu", "2e", 0.1994, 0.25, 0.0029], ["Ir", "2e", 0.7494, 0.25, 0.4919], ["S", "2e", 0.1353, 0.25, 0.6799], ["S", "2e", 0.3504, 0.25, 0.3259]], "relaxed_in": "r²SCAN", "starting_structure": "a calculated one from the Alexandria database"}, "values": {"refractive_index_at_long_wavelengths": 3.13, "electronic_permittivity": 9.81, "refractive_index_at_589_nm": 3.79, "refractive_index_at_589_nm_by_polarisation": {"along b": 3.65, "at 34° from c": 3.8, "at 52° from a": 3.9}, "birefringence_at_long_wavelengths": 0.117, "birefringence_at_589_nm": 0.249, "abbe_number": null, "onset_of_direct_absorption_at_1_per_μm_eV": 2.17, "onset_above_band_gap_eV": 0.23, "onset_of_direct_absorption_at_10_per_μm_eV": 2.35, "direct_absorption_at_589_nm_per_μm": 0, "efficiency_of_an_ideal_solar_cell_0.5_μm_thick_by_direct_absorption_percent": 16.7}, "ground_state": {"method": "r²SCAN", "program": "dft", "energy_above_hull_meV_per_atom": 51, "magnetic_order": "none"}, "notes_on_the_results": {"notes": ["Every transition is moved up by 0.83 eV, which makes the least direct gap 2.16 eV, as in HSE06. The band gap in HSE06 is 1.94 eV, and without phonons nothing is absorbed between the two.", "The transition across r²SCAN's least direct gap, at a point near k = (0.5, 0, −0.16), is allowed: its Kane energy 2|p|²/m is 1.16 eV, as a mean over polarisations.", "The polarisations' onsets lie close together: their spread, from where one reaches 1 per μm to where all do, is 0.05 eV.", "Up to 9 eV, the mean ε₂, smoothed by 0.1 eV, has a peak of 12 at 3.9 eV.", "The mean index rises by 0.5733 from 656 to 486 nm, for an Abbe number of 4.9, which doesn't count, since the crystal absorbs at or near those wavelengths.", "Sunlight (AM1.5G) offers 16.0 mA/cm² above the band gap of 1.94 eV, of which a film 500 nm thick on a mirror, with no reflection at its front, absorbs 11.1 by direct transitions. With only the radiative loss of a perfect absorber with that gap, a film's efficiency would be 16.7%."]}, "run_times": {"this_property": ["HSE06 single point with band energies (8 atoms, 120 k-points, bands at 9 k-points): 17 s on 16 vCPUs (AMD EPYC).", "r²SCAN single point with independent-particle optics (8 atoms, 120 k-points, 60-point k-mesh for the optics, 88 bands, k·p interpolation between the k-points): 44 s on 4 vCPUs (AMD EPYC).", "r²SCAN single point with independent-particle optics (8 atoms, 120 k-points, 1 k-point for the optics, 22 empty bands): 17 s on 4 vCPUs (AMD EPYC).", "Together these used 8.6 vCPU-minutes."]}}